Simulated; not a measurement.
{"material": "amorphous SiO₂/largely crystalline HfO₂ with an oxide layer of 50% B and 50% Ba, at 10.9×10¹⁴ cations/cm²", "family": "thinner and thicker dipole layers between amorphous silica and largely crystalline hafnia", "design": {"dopant": "B", "codopant": "Ba", "share": 50, "cations": 12}, "added_cations_1e14_per_cm2": {"B": 5.44, "Ba": 5.44}, "method": "Learned potentials made this structure. NEP89 quenched the two films, and PET-MAD relaxed them, and then, with every mass set to 25 u, melted the middle of the stack at 5000 K, held it at 3200 K for 4.5 ps, cooled it to 1400 K in 9 ps and then to 100 K, and relaxed it. r²SCAN at 500 eV (PAW, Γ point, dipole correction) then relaxed it for up to 12 steps, towards 0.12 eV/Å. Atoms tagged 0 stayed where the potentials put them, and those tagged 2 moved as one body. The undoped stacks' and crystalline oxides' values were calculated beforehand in the DFT code, with the same PAW files. A threshold shift is the vacuum step of a blank, which is the same stack with a layer of HfO₂, less this stack's. The blank's layer has as many cations as this one. What HSE06 adds to the blank is taken from a blank with eight. No cell was tested for whether bonds still join the silica to the hafnia.", "check_against_measurements": "At this dose the method failed its check. With La, Al and Y, mean shifts from the blank were 0.37 V off, where predicting no shift gives 0.29, though the three came out in the measured order. From the stack with no layer, which wasn't the check's zero, they were 0.20 V off. The measured values were interpolated or scaled from other doses, and the other elements and quantities are unchecked at this one. No measured shift was compared for B. No measured shift was compared for Ba.", "limits": "There is no silicon channel, gate metal or fixed charge, and the layer was put at the interface by hand. The potentials have no explicit long-range electrostatics. PET-MAD's energies favour large dipoles more than r²SCAN's do, so it probably exaggerates differences between layers. The slab's free faces can set its gap. The melt's height is fixed by an assumed volume for each oxide, which the added thickness mostly repeats.", "note": "This is one small glass. Its step scatters from glass to glass by 0.6 to 1.2 V, depending on the layer, so only the mean of many is a prediction. A state's shares are as the DFT code divides it among the atoms, and another division would give other shares.", "zero_of_the_shifts": "The blank only adds HfO₂ to HfO₂, which should shift nothing, yet its vacuum step lies 0.41 ± 0.05 V from that of the stack with no layer, for an unknown cause. So the zero of these shifts is unsure by about that much, and those from the blank were mostly more negative than the measured ones.", "threshold_shift_of_all_cells_V": {"mean": -1.171, "standard_error": 0.091, "cells": 126, "mean_from_the_stack_with_no_layer": -0.758}, "r2SCAN": {"vacuum_step_hafnia_less_silica_eV": -0.279, "slab_gap_eV": 4.041, "highest_filled_state_shares": {"O": 0.95, "Si": 0.0, "Hf": 0.04, "Ba": 0.0, "B": 0.01}, "lowest_empty_state_shares": {"O": 0.6, "Si": 0.39, "Hf": 0.0, "Ba": 0.01, "B": 0.0}, "threshold_shift_V": -0.733, "largest_force_left_eV_per_angstrom": 0.253, "dopants": {"B": {"effective_coordination_number": 2.92, "oxygen_bond_angstrom": 1.368, "share_of_its_oxygens_on_Si": 0.33, "share_of_its_oxygens_on_Hf": 0.5}, "Ba": {"effective_coordination_number": 5.47, "oxygen_bond_angstrom": 2.7, "share_of_its_oxygens_on_Si": 0.52, "share_of_its_oxygens_on_Hf": 0.48}}, "Si_O_Si_bridges": 40, "oxygens_on_one_Si": 15, "O_O_bonds": 0}, "structure_from_the_learned_potentials": {"cell_angstrom": [10.5, 10.5, 30.0], "elements": "O O Si O O O O O O Si Si O Si Si Si O O O Si O O O Si O O O Si Si O O Si O O O Si O Si O O Si O O O O O Si O Si O Si Si O O Si Si Si O O O O O Si O O O O Si Si O O O O Hf O O Hf Hf O O Hf O O O Hf O O O O O O O O O Hf O O O Hf Hf O O Hf O Hf O O Hf O Hf O Hf O O O Hf O Hf Hf O O O O O Hf Hf O Hf Hf Hf Hf O O O O O O Hf O O O O Hf O O O O Ba O Ba B Ba B Ba O B O B O O O B O B O O O O Ba Ba O O", "tags": "011110111000001011111011111000010110111000100010011000110110111011010101211221211111222112112222112221111222212121111222221121121111112211222222111111111111111111111111111", "positions_angstrom": [[4.499, 5.243, 7.836], [1.672, 2.249, 9.587], [2.824, 6.079, 17.846], [5.426, 0.38, 12.245], [8.656, 0.275, 10.32], [5.368, 9.921, 7.666], [1.559, 5.177, 17.358], [5.504, 7.117, 9.421], [0.113, 6.289, 9.538], [0.792, 3.009, 8.487], [7.914, 2.068, 6.212], [8.447, 5.785, 8.346], [2.76, 0.124, 5.472], [0.438, 2.083, 5.702], [9.028, 6.68, 9.504], [2.792, 8.955, 5.059], [6.978, 7.085, 12.708], [8.708, 8.223, 9.403], [6.382, 7.82, 14.036], [4.396, 8.118, 11.662], [9.156, 5.91, 13.745], [0.823, 3.657, 5.317], [1.93, 1.278, 10.892], [7.786, 2.717, 10.725], [3.53, 1.187, 10.729], [7.1, 4.584, 12.421], [10.428, 4.918, 10.509], [3.788, 9.513, 7.86], [1.086, 4.467, 7.768], [6.609, 2.054, 5.207], [2.963, 7.455, 5.89], [6.631, 9.127, 10.602], [4.731, 3.863, 5.582], [3.648, 5.496, 10.398], [4.874, 5.591, 9.401], [4.02, 1.155, 5.054], [8.29, 9.217, 10.681], [0.183, 1.488, 14.093], [1.252, 10.357, 11.01], [8.201, 5.135, 6.889], [9.337, 1.757, 5.459], [6.716, 5.608, 6.32], [0.914, 4.936, 11.696], [8.079, 3.522, 6.917], [2.84, 0.066, 7.091], [6.01, 0.874, 8.082], [4.722, 7.785, 13.986], [5.057, 2.26, 5.74], [9.622, 5.495, 6.119], [8.084, 5.887, 12.617], [6.63, 3.766, 11.111], [3.342, 8.028, 7.367], [1.396, 0.926, 5.012], [5.08, 5.308, 6.307], [8.618, 1.497, 11.386], [6.574, 0.395, 13.395], [7.493, 1.018, 7.403], [10.025, 2.11, 11.846], [6.164, 4.65, 9.847], [1.676, 6.366, 5.906], [5.898, 1.112, 9.667], [5.052, 1.369, 11.026], [10.125, 3.661, 9.525], [4.261, 6.503, 5.509], [9.105, 8.691, 11.926], [3.939, 9.254, 9.496], [0.707, 5.04, 6.256], [5.207, 8.434, 10.302], [0.707, 1.94, 7.284], [6.768, 7.212, 15.448], [5.08, 1.998, 7.353], [5.314, 2.894, 11.564], [8.992, 4.677, 23.449], [4.057, 10.466, 18.882], [5.51, 9.904, 21.368], [3.74, 2.09, 24.554], [7.24, 2.091, 24.556], [0.737, 0.628, 18.717], [5.489, 6.04, 24.93], [1.147, 9.232, 17.885], [2.023, 10.45, 21.312], [7.029, 8.98, 18.559], [5.782, 7.336, 20.617], [5.302, 4.48, 16.605], [0.236, 8.814, 23.173], [8.993, 3.235, 24.978], [3.74, 8.813, 23.17], [4.456, 1.147, 16.037], [4.852, 3.322, 15.058], [3.744, 6.091, 22.971], [7.38, 0.531, 19.527], [2.466, 7.642, 17.972], [7.234, 8.812, 23.172], [8.984, 9.926, 23.456], [7.238, 6.093, 22.971], [8.985, 0.791, 24.929], [3.25, 2.306, 19.716], [0.196, 7.324, 21.005], [5.488, 9.93, 23.459], [7.244, 3.563, 23.163], [1.989, 3.233, 24.972], [0.17, 0.343, 20.611], [2.371, 10.313, 16.78], [3.206, 1.42, 17.663], [8.21, 5.755, 18.755], [0.24, 6.094, 22.97], [5.492, 4.679, 23.448], [5.489, 0.794, 24.935], [0.237, 7.336, 24.559], [8.846, 10.098, 21.375], [3.738, 7.337, 24.559], [3.467, 5.494, 19.262], [8.984, 8.481, 24.984], [5.308, 4.932, 21.316], [7.565, 1.845, 20.985], [2.212, 7.541, 21.158], [7.304, 5.712, 20.64], [0.238, 2.09, 24.553], [1.988, 6.038, 24.926], [3.742, 3.562, 23.161], [1.988, 0.791, 24.926], [0.236, 0.842, 22.97], [8.479, 7.424, 20.918], [4.938, 3.557, 19.801], [7.235, 7.337, 24.56], [8.999, 4.774, 21.394], [0.213, 4.083, 20.48], [1.988, 9.925, 23.454], [7.146, 8.952, 20.575], [3.872, 6.564, 20.949], [0.288, 3.531, 18.526], [7.109, 3.537, 20.064], [9.628, 2.162, 20.726], [0.171, 8.905, 19.778], [3.746, 0.842, 22.972], [1.988, 8.48, 24.982], [3.908, 0.637, 20.743], [6.206, 1.496, 14.492], [7.236, 0.843, 22.973], [0.24, 3.563, 23.159], [5.485, 8.484, 24.988], [1.992, 4.677, 23.448], [8.988, 6.04, 24.928], [5.491, 3.237, 24.974], [5.439, 2.019, 21.023], [10.389, 8.9, 16.479], [4.884, 8.882, 16.81], [6.746, 9.422, 14.011], [9.749, 1.568, 16.61], [0.45, 1.914, 12.873], [9.18, 6.567, 16.272], [7.24, 5.12, 18.089], [1.859, 7.903, 10.57], [4.754, 3.046, 17.81], [1.277, 3.834, 17.645], [7.593, 0.357, 17.12], [7.349, 10.324, 18.283], [1.908, 2.843, 16.972], [1.763, 2.092, 12.355], [1.91, 4.52, 21.39], [3.838, 7.97, 12.938], [3.986, 5.955, 16.695], [5.132, 1.96, 15.212], [7.953, 0.908, 12.746], [7.336, 4.56, 16.832], [8.821, 5.777, 10.967], [0.282, 5.941, 19.744], [0.317, 9.348, 13.684], [3.158, 4.448, 12.638], [2.517, 7.892, 13.086], [5.954, 5.204, 18.621]]}, "structure_after_r2SCAN": {"cell_angstrom": [10.5, 10.5, 30.0], "elements": "O O Si O O O O O O Si Si O Si Si Si O O O Si O O O Si O O O Si Si O O Si O O O Si O Si O O Si O O O O O Si O Si O Si Si O O Si Si Si O O O O O Si O O O O Si Si O O O O Hf O O Hf Hf O O Hf O O O Hf O O O O O O O O O Hf O O O Hf Hf O O Hf O Hf O O Hf O Hf O Hf O O O Hf O Hf Hf O O O O O Hf Hf O Hf Hf Hf Hf O O O O O O Hf O O O O Hf O O O O Ba O Ba B Ba B Ba O B O B O O O B O B O O O O Ba Ba O O", "tags": "011110111000001011111011111000010110111000100010011000110110111011010101211221211111222112112222112221111222212121111222221121121111112211222222111111111111111111111111111", "positions_angstrom": [[4.499, 5.243, 7.836], [1.838, 2.398, 9.536], [2.588, 6.531, 17.318], [5.495, 0.315, 12.235], [8.515, 0.232, 10.315], [5.368, 9.921, 7.666], [1.269, 5.726, 16.789], [5.471, 7.031, 9.44], [0.054, 6.189, 9.667], [0.792, 3.009, 8.487], [7.914, 2.068, 6.212], [8.447, 5.785, 8.346], [2.76, 0.124, 5.472], [0.438, 2.083, 5.702], [8.977, 6.622, 9.566], [2.792, 8.955, 5.059], [6.863, 7.132, 12.648], [8.696, 8.172, 9.426], [6.2, 7.812, 13.97], [4.268, 8.044, 11.581], [8.947, 5.826, 13.776], [0.823, 3.657, 5.317], [1.925, 1.266, 10.736], [7.678, 2.674, 10.881], [3.511, 0.968, 10.74], [6.862, 4.613, 12.435], [10.305, 4.792, 10.569], [3.788, 9.513, 7.86], [1.086, 4.467, 7.768], [6.609, 2.054, 5.207], [2.963, 7.455, 5.89], [6.575, 9.044, 10.584], [4.731, 3.863, 5.582], [3.564, 5.428, 10.383], [4.809, 5.524, 9.416], [4.02, 1.155, 5.054], [8.232, 9.162, 10.692], [0.139, 1.81, 13.993], [1.117, 10.427, 10.614], [8.201, 5.135, 6.889], [9.337, 1.757, 5.459], [6.716, 5.608, 6.32], [0.684, 4.698, 11.826], [8.079, 3.522, 6.917], [2.84, 0.066, 7.091], [6.01, 0.874, 8.082], [4.565, 7.998, 13.891], [5.057, 2.26, 5.74], [9.622, 5.495, 6.119], [7.912, 5.861, 12.625], [6.48, 3.712, 11.156], [3.342, 8.028, 7.367], [1.396, 0.926, 5.012], [5.08, 5.308, 6.307], [8.557, 1.423, 11.408], [6.584, 0.381, 13.445], [7.493, 1.018, 7.403], [10.002, 2.027, 11.699], [6.077, 4.546, 9.842], [1.676, 6.366, 5.906], [5.875, 1.098, 9.664], [5.017, 1.281, 11.03], [10.076, 3.581, 9.494], [4.261, 6.503, 5.509], [9.08, 8.68, 11.93], [3.926, 9.213, 9.469], [0.707, 5.04, 6.256], [5.151, 8.362, 10.275], [0.707, 1.94, 7.284], [6.396, 6.894, 15.267], [5.08, 1.998, 7.353], [5.164, 2.821, 11.562], [8.506, 5.204, 22.902], [3.474, 10.889, 18.385], [5.034, 10.443, 20.823], [3.255, 2.618, 24.008], [6.755, 2.618, 24.01], [0.402, 1.156, 18.19], [5.004, 6.567, 24.383], [0.936, 9.709, 17.514], [1.557, 10.997, 20.784], [6.628, 9.423, 18.04], [5.302, 7.873, 20.074], [5.26, 5.036, 16.069], [-0.249, 9.341, 22.626], [8.508, 3.762, 24.432], [3.254, 9.34, 22.623], [4.203, 1.542, 15.621], [4.926, 3.641, 14.641], [3.259, 6.618, 22.424], [6.879, 1.014, 18.934], [2.314, 8.108, 17.573], [6.749, 9.339, 22.625], [8.499, 10.453, 22.909], [6.753, 6.62, 22.424], [8.5, 1.318, 24.382], [2.837, 2.81, 19.109], [-0.26, 7.846, 20.494], [5.002, 10.457, 22.912], [6.759, 4.09, 22.616], [1.504, 3.76, 24.426], [-0.277, 0.896, 20.051], [1.985, 10.77, 16.199], [2.821, 1.926, 17.108], [7.977, 5.947, 18.425], [-0.245, 6.621, 22.423], [5.007, 5.206, 22.901], [5.004, 1.322, 24.389], [-0.248, 7.864, 24.012], [8.343, 10.678, 20.814], [3.253, 7.864, 24.012], [3.122, 5.896, 18.751], [8.499, 9.008, 24.437], [4.872, 5.449, 20.773], [7.09, 2.305, 20.416], [1.76, 8.038, 20.625], [6.841, 6.252, 20.146], [-0.247, 2.617, 24.006], [1.503, 6.565, 24.379], [3.257, 4.089, 22.614], [1.503, 1.318, 24.379], [-0.249, 1.37, 22.423], [8.008, 7.958, 20.364], [4.519, 4.077, 19.194], [6.75, 7.864, 24.013], [8.542, 5.316, 20.874], [-0.302, 4.655, 19.853], [1.503, 10.452, 22.907], [6.671, 9.481, 20.056], [3.426, 7.074, 20.406], [-0.073, 4.128, 17.885], [6.678, 3.998, 19.453], [9.158, 2.705, 20.083], [-0.252, 9.454, 19.31], [3.261, 1.37, 22.425], [1.503, 9.007, 24.435], [3.436, 1.187, 20.213], [6.181, 1.64, 14.356], [6.75, 1.37, 22.426], [-0.245, 4.09, 22.612], [5.0, 9.011, 24.441], [1.507, 5.204, 22.901], [8.503, 6.567, 24.381], [5.006, 3.764, 24.427], [4.994, 2.539, 20.469], [10.23, 9.044, 16.218], [4.486, 9.328, 16.426], [6.659, 9.404, 14.148], [9.259, 2.35, 16.131], [0.426, 2.02, 12.735], [9.152, 6.716, 16.267], [7.024, 5.194, 17.835], [1.702, 8.015, 10.5], [4.396, 3.598, 17.238], [0.974, 4.377, 17.053], [7.52, 0.681, 16.627], [7.06, 10.736, 17.753], [1.589, 3.383, 16.386], [1.745, 2.013, 12.222], [1.362, 5.014, 20.818], [3.681, 8.11, 12.841], [3.731, 6.348, 16.188], [5.073, 2.281, 14.901], [8.024, 0.785, 12.823], [7.185, 4.5, 16.665], [8.677, 5.699, 10.986], [-0.137, 6.539, 19.15], [0.268, 9.643, 13.786], [3.016, 4.375, 12.634], [2.365, 8.172, 12.993], [5.696, 5.695, 18.091]]}, "run_times": ["melt and quench of 2 cells with the learned potential PET-MAD, 64 runs (171 atoms): 2,115 to 7,243 s each on 4 vCPUs (AMD EPYC, Intel Xeon).", "r²SCAN relaxation, 126 runs (171 atoms): 145 to 894 s each on 16 vCPUs (AMD EPYC, Intel Xeon).", "HSE06 single point, 4 runs (171 atoms): 556 to 896 s each on 16 vCPUs (AMD EPYC, Intel Xeon)."]}